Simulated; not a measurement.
{"material": "Pmmn Cu₃Sn(100) on P6₄22 TaSi₂(0001)", "family": "joints between two conductors", "design": {"substrate": "TaSi2", "film": "Cu3Sn", "fit": 1}, "method": "One abrupt interface between two stoichiometric slabs in vacuum, at 0 K, with the film strained to the substrate. Indices are on the axes of each space group's standard setting. Each crystal was relaxed beforehand in r²SCAN+rVV10 in VASP. The learned potential PET-MAD ranked its faces and endings, and with D3 chose the arrangement, and but for magnetic metals and some other magnets set the film's thinning and inner displacements and each slab's far face, which DFT holds as they are. r²SCAN+rVV10 in our DFT code (PAW, 480 eV, dipole correction) relaxed up to 6 Å on each side of the interface, and the same atoms of each slab alone, for up to three pairs of endings. The values are those of the pair with the highest work of separation less the cost of its two cuts, which is the potential's less what the bare slabs gain in DFT.", "check_against_measurements": {"summary": "The works were compared with published values for 30 pairs. The 6 pairs of solid elements, whose values rest on estimated surface energies, were 0.27 J/m² off (root mean square), but the 24 of a metal on a carbide, nitride or boride, mostly measured as liquid drops and then raised by 28% (the median by which the solid metals' calculated surface energies exceed their liquids' measured surface tensions), were 1.3 J/m² too high on average, and their differences hardly beat predicting none (1.15 against 1.26 J/m²). The work functions of 41 faces, nearly all of elements, were 0.31 eV off, and 0.11 eV too low on average. Works between other compounds, and the distance, are unchecked. About a fifth of the library was added after this comparison: most of its magnets, ordered alloys and semimetals, every crystal of over 24 atoms, and those with Pr, Nd or a noble gas.", "properties": {"work of separation": {"bar": "missed, with an error in a change of 1.18 J/m², against a bar of 0.45 and 1.44 for predicting no change", "least_change_taken_as_resolved": "1.45 J/m²"}, "contact potential": {"bar": "missed, with an error in a change of 0.41 eV, against a bar of 0.30 and 0.82 for predicting no change", "least_change_taken_as_resolved": "0.45 eV"}}}, "warnings": ["Nothing tests how far the two crystals would react in time, or whether this interface could be grown. Other faces, endings or oxygen contents can give very different values."], "substrate": {"formula": "TaSi2", "space_group": "P6_422", "lattice_lengths_A": [4.767, 4.767, 6.553], "face": "(0001)", "cells_in_the_ending": 1, "outer_planes_before_relaxing": "TaSi₂, TaSi₂ at 2.2 Å", "on_the_relaxed_bare_face": "each element's outermost atom lies at a depth of 0.0 Å for Si and 0.2 Å for Ta", "bare_work_function_eV": 4.28}, "film": {"formula": "Cu3Sn", "space_group": "Pmmn", "lattice_lengths_A": [4.282, 5.459, 4.757], "face": "(100)", "cells_in_the_ending": 1, "outer_planes_before_relaxing": "Cu₃Sn, Cu₃Sn at 2.1 Å", "on_the_relaxed_bare_face": "each element's outermost atom lies at a depth of 0.0 Å for Sn and 0.3 Å for Cu", "note": "The lattice lengths are the unstrained crystal's, and the bare levels the strained film's.", "bare_work_function_eV": 4.75}, "fit": "3 cells of Cu₃Sn(100) on 4 of TaSi₂(0001), with [001] along [11-20], in 78.7 Å² and 144 atoms; the film is strained by +0.8% and +0.2% in the plane and −0.3% along its normal", "values": {"work_of_separation_J_per_m2": 3.05, "shortest_distance_across_A": 2.41, "contact_potential_eV": 0.47}, "standard_errors": {}, "definitions": {"work_of_separation_J_per_m2": "The energy to part the interface into two relaxed slabs, with the film still strained.", "shortest_distance_across_A": "The shortest distance between an atom of the substrate and one of the film.", "contact_potential_eV": "The film's work function less the substrate's, on the bare faces that join."}, "search": ["the learned potential PET-MAD, with D3's dispersion, relaxed 32 placings, and has a work of separation of 3.21 J/m² for this one", "TaSi₂ ends, before relaxing and in one cell of its face, in TaSi₂, TaSi₂ at 2.2 Å", "Cu₃Sn ends, before relaxing and in one cell of its face, in Cu₃Sn, Cu₃Sn at 2.1 Å"], "other_endings": [], "bonding": "shortest distance across 2.41 Å (Cu–Si, the film's atom first); contacts within 1.17 times their covalent radii and 0.7 Å of both atoms' shortest: Cu–Si 21.6 per nm² at 2.41–2.78 Å, Cu–Ta 11.4 per nm² at 2.71–2.90 Å, Sn–Si 5.1 per nm² at 2.80–2.88 Å, Sn–Ta 3.8 per nm² at 2.85–2.87 Å", "structure": {"cell_A": [[4.767, 0.0, 0.0], [0.0, 16.514, 0.0], [0.0, 0.0, 38.4]], "symbols": "Ta Si Si Ta Si Si Ta Si Si Ta Si Si Ta Si Si Ta Si Si Ta Si Si Ta Si Si Ta Si Si Ta Si Si Ta Si Si Ta Si Si Ta Si Si Ta Si Si Ta Si Si Ta Si Si Ta Si Si Ta Si Si Ta Si Si Ta Si Si Ta Si Si Ta Si Si Ta Si Si Ta Si Si Cu Cu Cu Sn Cu Cu Cu Sn Cu Cu Cu Sn Cu Cu Cu Sn Cu Cu Cu Sn Cu Cu Cu Sn Cu Cu Cu Sn Cu Cu Cu Sn Cu Cu Cu Sn Cu Cu Cu Sn Cu Cu Cu Sn Cu Cu Cu Sn Cu Cu Cu Sn Cu Cu Cu Sn Cu Cu Cu Sn Cu Cu Cu Sn Cu Cu Cu Sn Cu Cu Cu Sn", "substrate_atoms": 72, "positions_from_the_learned_potential_A": [[1.19, 2.06, 7.33], [3.54, 3.4, 7.22], [3.61, 0.73, 7.22], [2.38, 0.0, 9.42], [2.39, 2.82, 9.42], [4.77, 1.31, 9.43], [3.58, 2.06, 11.59], [1.24, 3.47, 11.59], [1.14, 0.67, 11.59], [1.19, 2.06, 13.77], [3.52, 3.47, 13.77], [3.62, 0.66, 13.77], [2.37, 16.51, 15.96], [2.38, 2.82, 15.93], [4.76, 1.31, 15.92], [3.55, 2.04, 18.02], [1.23, 3.46, 18.23], [1.1, 0.72, 18.15], [3.58, 6.19, 7.33], [1.16, 7.53, 7.22], [1.22, 4.86, 7.22], [4.77, 4.13, 9.42], [0.0, 6.95, 9.42], [2.38, 5.44, 9.43], [1.19, 6.19, 11.59], [3.63, 7.59, 11.59], [3.52, 4.79, 11.59], [3.58, 6.19, 13.77], [1.15, 7.6, 13.78], [1.25, 4.79, 13.77], [0.02, 4.11, 15.95], [0.01, 6.95, 15.93], [2.4, 5.42, 15.93], [1.23, 6.2, 18.03], [3.67, 7.58, 18.15], [3.59, 4.84, 18.15], [1.19, 10.32, 7.33], [3.54, 11.66, 7.22], [3.61, 8.99, 7.22], [2.38, 8.26, 9.42], [2.39, 11.07, 9.42], [4.77, 9.56, 9.43], [3.58, 10.32, 11.59], [1.24, 11.72, 11.59], [1.14, 8.92, 11.59], [1.19, 10.32, 13.77], [3.52, 11.72, 13.77], [3.63, 8.92, 13.78], [2.38, 8.26, 15.97], [2.37, 11.08, 15.93], [0.01, 9.56, 15.95], [3.57, 10.36, 18.04], [1.21, 11.74, 18.16], [1.2, 9.01, 18.24], [3.58, 14.45, 7.33], [1.16, 15.79, 7.22], [1.22, 13.11, 7.22], [4.77, 12.39, 9.42], [0.0, 15.2, 9.42], [2.38, 13.69, 9.43], [1.19, 14.45, 11.59], [3.63, 15.85, 11.59], [3.52, 13.05, 11.59], [3.57, 14.45, 13.76], [1.14, 15.86, 13.76], [1.24, 13.04, 13.76], [4.76, 12.38, 15.92], [4.76, 15.2, 15.91], [2.38, 13.69, 15.91], [1.2, 14.46, 18.01], [3.66, 15.79, 18.12], [3.55, 13.15, 18.1], [1.11, 0.74, 30.83], [3.7, 15.82, 30.84], [3.7, 13.19, 30.84], [1.3, 14.51, 31.18], [2.94, 14.5, 28.78], [0.47, 15.82, 28.8], [0.46, 13.19, 28.8], [2.86, 0.74, 28.8], [1.1, 0.74, 26.7], [3.72, 15.85, 26.68], [3.72, 13.15, 26.68], [1.32, 14.5, 26.64], [3.09, 14.51, 24.56], [0.46, 15.93, 24.55], [0.46, 13.08, 24.56], [2.84, 0.73, 24.56], [1.1, 0.78, 22.4], [3.8, 15.82, 22.43], [3.81, 13.23, 22.44], [1.42, 14.51, 22.45], [3.11, 14.49, 20.14], [0.56, 15.85, 20.27], [0.57, 13.12, 20.27], [2.9, 0.73, 20.47], [1.11, 11.75, 30.83], [3.7, 10.32, 30.84], [3.7, 7.68, 30.84], [1.3, 9.0, 31.18], [2.94, 9.0, 28.78], [0.47, 10.31, 28.8], [0.46, 7.68, 28.8], [2.86, 11.75, 28.8], [1.1, 11.75, 26.7], [3.72, 10.35, 26.68], [3.72, 7.65, 26.68], [1.32, 9.0, 26.64], [3.02, 8.99, 24.58], [0.46, 10.41, 24.57], [0.4, 7.6, 24.57], [2.84, 11.77, 24.55], [1.08, 11.73, 22.42], [3.75, 10.27, 22.54], [3.68, 7.69, 22.44], [1.31, 8.98, 22.45], [2.85, 8.95, 20.25], [0.56, 10.37, 20.21], [0.32, 7.76, 20.21], [2.97, 11.72, 20.53], [1.11, 6.25, 30.83], [3.7, 4.81, 30.84], [3.7, 2.18, 30.84], [1.3, 3.5, 31.18], [2.94, 3.49, 28.78], [0.47, 4.81, 28.8], [0.46, 2.18, 28.8], [2.86, 6.25, 28.8], [1.1, 6.24, 26.7], [3.72, 4.84, 26.68], [3.72, 2.14, 26.68], [1.32, 3.49, 26.64], [3.01, 3.49, 24.56], [0.4, 4.88, 24.57], [0.45, 2.09, 24.55], [2.81, 6.24, 24.56], [0.96, 6.24, 22.53], [3.67, 4.8, 22.44], [3.73, 2.18, 22.49], [1.3, 3.51, 22.43], [2.88, 3.53, 20.23], [0.31, 4.8, 20.23], [0.5, 2.19, 20.21], [2.66, 6.26, 20.52]], "relaxed_positions_A": [[1.19, 2.06, 7.33], [3.54, 3.4, 7.22], [3.61, 0.73, 7.22], [2.38, 0.0, 9.42], [2.39, 2.82, 9.42], [4.77, 1.31, 9.43], [3.58, 2.06, 11.59], [1.24, 3.47, 11.59], [1.14, 0.67, 11.59], [1.18, 2.07, 13.77], [3.52, 3.47, 13.78], [3.61, 0.66, 13.78], [2.36, 16.5, 15.98], [2.38, 2.83, 15.96], [4.76, 1.29, 15.95], [3.56, 2.05, 18.04], [1.23, 3.46, 18.27], [1.1, 0.71, 18.22], [3.58, 6.19, 7.33], [1.16, 7.53, 7.22], [1.22, 4.86, 7.22], [4.77, 4.13, 9.42], [0.0, 6.95, 9.42], [2.38, 5.44, 9.43], [1.19, 6.19, 11.59], [3.63, 7.59, 11.59], [3.52, 4.79, 11.59], [3.57, 6.2, 13.78], [1.14, 7.6, 13.79], [1.24, 4.8, 13.78], [0.01, 4.11, 15.97], [0.01, 6.97, 15.96], [2.39, 5.41, 15.96], [1.2, 6.19, 18.06], [3.64, 7.57, 18.22], [3.61, 4.85, 18.23], [1.19, 10.32, 7.33], [3.54, 11.66, 7.22], [3.61, 8.99, 7.22], [2.38, 8.26, 9.42], [2.39, 11.07, 9.42], [4.77, 9.56, 9.43], [3.58, 10.32, 11.59], [1.24, 11.72, 11.59], [1.14, 8.92, 11.59], [1.18, 10.32, 13.77], [3.51, 11.72, 13.78], [3.62, 8.92, 13.79], [2.38, 8.26, 16.0], [2.37, 11.1, 15.96], [0.01, 9.55, 15.98], [3.57, 10.35, 18.07], [1.2, 11.77, 18.22], [1.21, 9.02, 18.27], [3.58, 14.45, 7.33], [1.16, 15.79, 7.22], [1.22, 13.11, 7.22], [4.77, 12.39, 9.42], [0.0, 15.2, 9.42], [2.38, 13.69, 9.43], [1.19, 14.45, 11.59], [3.63, 15.85, 11.59], [3.52, 13.05, 11.59], [3.56, 14.45, 13.76], [1.13, 15.86, 13.78], [1.23, 13.05, 13.77], [4.75, 12.38, 15.95], [4.75, 15.21, 15.94], [2.37, 13.68, 15.94], [1.19, 14.46, 18.05], [3.65, 15.82, 18.17], [3.53, 13.12, 18.16], [1.13, 0.73, 30.9], [3.72, 15.81, 30.91], [3.72, 13.18, 30.91], [1.32, 14.49, 31.24], [2.97, 14.49, 28.85], [0.49, 15.81, 28.87], [0.49, 13.17, 28.87], [2.88, 0.73, 28.86], [1.13, 0.73, 26.76], [3.74, 15.84, 26.75], [3.74, 13.14, 26.75], [1.34, 14.49, 26.7], [3.12, 14.49, 24.61], [0.48, 15.91, 24.59], [0.49, 13.07, 24.61], [2.85, 0.71, 24.62], [1.14, 0.77, 22.44], [3.84, 15.8, 22.45], [3.86, 13.21, 22.48], [1.46, 14.49, 22.49], [3.21, 14.49, 20.12], [0.64, 15.85, 20.31], [0.64, 13.11, 20.33], [2.96, 0.72, 20.49], [1.13, 11.74, 30.9], [3.72, 10.3, 30.91], [3.72, 7.67, 30.91], [1.32, 8.99, 31.24], [2.97, 8.99, 28.85], [0.49, 10.3, 28.87], [0.49, 7.67, 28.87], [2.88, 11.74, 28.86], [1.13, 11.74, 26.76], [3.74, 10.34, 26.75], [3.74, 7.63, 26.75], [1.34, 8.98, 26.7], [3.05, 8.98, 24.64], [0.47, 10.4, 24.62], [0.41, 7.58, 24.61], [2.86, 11.76, 24.61], [1.12, 11.7, 22.45], [3.76, 10.27, 22.57], [3.68, 7.68, 22.46], [1.31, 8.97, 22.49], [2.8, 8.92, 20.28], [0.67, 10.42, 20.2], [0.29, 7.84, 20.19], [3.06, 11.72, 20.54], [1.13, 6.24, 30.9], [3.72, 4.8, 30.91], [3.72, 2.17, 30.91], [1.32, 3.48, 31.24], [2.97, 3.48, 28.85], [0.49, 4.8, 28.87], [0.49, 2.16, 28.87], [2.88, 6.23, 28.86], [1.13, 6.23, 26.76], [3.74, 4.83, 26.75], [3.74, 2.13, 26.75], [1.34, 3.48, 26.7], [3.05, 3.48, 24.61], [0.41, 4.88, 24.63], [0.47, 2.07, 24.61], [2.81, 6.23, 24.6], [0.94, 6.23, 22.55], [3.68, 4.78, 22.47], [3.75, 2.16, 22.54], [1.31, 3.49, 22.48], [2.84, 3.53, 20.24], [0.29, 4.7, 20.26], [0.58, 2.13, 20.21], [2.63, 6.25, 20.54]], "largest_force_eV_per_A": 0.024}, "run_times": ["structure search with the learned potential PET-MAD and D3 (144 atoms): 166 s on 16 vCPUs (Intel Xeon).", "r²SCAN+rVV10 relaxation of a slab in our DFT code, 3 runs (72 to 144 atoms): 95 to 704 s each on 16 vCPUs (AMD EPYC).", "r²SCAN+rVV10 single point of a slab in our DFT code, 3 runs (72 to 144 atoms): 38 to 365 s each on 16 vCPUs (AMD EPYC)."]}